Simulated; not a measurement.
{"formula": "CaGeO3", "space_group": "Pnma", "property": "relaxed structure and ground state", "method": {"name": "PBE", "program": "dft", "in_general": "The crystal is relaxed with density functional theory in a plane-wave PAW code, using PBE, a GGA functional, with spin. DFT starts from a learned potential's guess (PET-MAD or PET-OMat) where that lies near the starting structure, and from the starting structure too where the guess goes far. A few collinear magnetic orders are tried wherever a moment survives, and the relaxation keeps the starting symmetry unless such an order lowers it. All this is at 0 K, for perfectly ordered crystals, without zero-point energy, spin–orbit coupling, a Hubbard U or long-range dispersion forces."}, "values": {"volume_Å3_per_atom": 10.79, "density_g_per_cm3": 4.95, "formation_energy_eV_per_atom": -2.205, "band_gap_eV": 2.05, "least_direct_gap_eV": 2.15, "magnetic_order": "none"}, "structure": {"cell": {"a": 5.373, "b": 7.545, "c": 5.324}, "sites": [["Ca", "4c", 0.0409, 0.25, 0.4914], ["Ge", "4a", 0, 0, 0], ["O", "4c", 0.4836, 0.25, 0.5747], ["O", "8d", 0.2116, 0.5389, 0.71]], "relaxed_in": "PBE", "starting_structure": "a calculated one from the Materials Project", "before_relaxation": {"space_group": "Pnma", "cell": {"a": 5.374, "b": 7.553, "c": 5.332}, "sites": [["Ca", "4c", 0.0399, 0.25, 0.4917], ["Ge", "4a", 0, 0, 0], ["O", "4c", 0.484, 0.25, 0.5737], ["O", "8d", 0.2121, 0.5384, 0.7104]]}}, "notes_on_the_results": {"notes": ["Relaxed CaGeO₃: space group Pnma, 20 atoms in the primitive cell, 10.79 Å³ per atom, 4.95 g/cm³", "Neighbours: Ca has 10 O (8 at 2.33 to 2.64 and 2 at 3.03 Å) [2 more O at 3.23 Å]. Ge has 6 O (4 at 1.93 and 2 at 1.94 Å) [GeO₆ octahedron]. O1 has 2 Ge at 1.93 Å (156° apart) and 4 Ca (1 at 2.33, 1 at 2.42 and 2 at 3.03 Å). O2 has 2 Ge at 1.93 and 1.94 Å (155° apart) and 3 Ca (1 at 2.35, 1 at 2.56 and 1 at 2.64 Å). The shortest Ca–Ge distance is 3.11 Å, Ca–Ca 3.72 Å and Ge–Ge 3.77 Å.", "Formation energy: −2.205 eV per atom, from fcc Ca (space group Fm-3m), Ge (space group Fd-3m) and O₂ molecules.", "Magnetism: no moments survive from a start with parallel spins.", "Band gap (PBE): 2.05 eV, indirect, from the zone-boundary point k = (0.5, 0, 0.5) to Γ. The least direct gap is 2.15 eV, at Γ. Here k is in the reciprocal axes of the conventional cell."]}, "run_times": {"this_calculation": ["PBE single point, 2 runs (20 atoms): 10 s (54 k-points, spin-polarised) and 11 s (200 k-points) on 4 vCPUs (AMD EPYC).", "PBE relaxation (20 atoms, 54 k-points, 6 steps): 11 s on 4 vCPUs (AMD EPYC).", "PBE single point with band energies, 2 runs (20 atoms, 54 k-points): 6 s (bands at 15 k-points) and 12 s (bands at 73 k-points) on 4 vCPUs (AMD EPYC).", "Together these used 3.3 vCPU-minutes."]}}